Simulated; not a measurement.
{"formula": "Ce3Au3Sb4", "space_group": "I-43d", "property": "refractive index and optical absorption", "method": {"name": "r²SCAN+rVV10 by independent particles, moved to HSE06's gap, without excitons, local fields, phonons or spin–orbit coupling", "program": "dft", "known_error": "We have no test on magnets, and in our tests on 54 other crystals with direct gaps over 1.2 eV, it missed the refractive index measured below the gap by 3% on average."}, "notes": ["Spin–orbit coupling, which is left out, splits a partly filled f shell, and may change the gap and this spectrum markedly.", "The onsets share the error of HSE06's gap. We have no test on such magnets, and in our tests on 44 magnetic insulators of 3d metals HSE06 missed the measured gap by 0.7 eV on average.", "The remaining notes are on the crystal's structure and ground state.", "r²SCAN leaves the 4f electron of trivalent Ce at the Fermi level, which can make an insulator a metal. A partly filled 4f shell has several states in r²SCAN, and a calculation can end in one that is up to 0.1 eV per atom above the lowest.", "In our tests on intermetallic compounds and pnictides of trivalent Ce, HSE06 narrowed the gap in over a third, and widened it in most others. So the gap in r²SCAN+rVV10 can be too wide as well as too narrow.", "r²SCAN+rVV10 can choose the wrong magnetic order, or give one to a crystal that really has none."], "caution": "Some of these results are doubtful; see the notes after them.", "structure": {"cell": {"a": 10.081}, "sites": [["Ce", "12a", 0.375, 0, 0.25], ["Au", "12b", 0.875, 0, 0.25], ["Sb", "16c", 0.0854, 0.0854, 0.0854]], "relaxed_in": "r²SCAN+rVV10", "starting_structure": "a calculated one from the Open Quantum Materials Database"}, "values": {"refractive_index_at_long_wavelengths": 4.4, "electronic_permittivity": 19.3, "refractive_index_at_589_nm": 5.65, "abbe_number": null, "onset_of_direct_absorption_at_1_per_μm_eV": 1.16, "onset_above_band_gap_eV": 0.26, "onset_of_direct_absorption_at_10_per_μm_eV": 1.65, "direct_absorption_at_589_nm_per_μm": 37, "efficiency_of_an_ideal_solar_cell_0.5_μm_thick_by_direct_absorption_percent": 24.0}, "ground_state": {"method": "r²SCAN+rVV10", "program": "dft", "energy_above_hull_meV_per_atom": 0, "magnetic_order": "ferrimagnetic", "kind_of_order_is_decided_in_this_method": false}, "notes_on_the_results": {"notes": ["Every transition is moved up by 0.59 eV, which makes the least direct gap 1.01 eV, as in HSE06. The band gap in HSE06 is 0.91 eV, and without a phonon or the flip of a spin nothing is absorbed between the two.", "The transition across r²SCAN+rVV10's least direct gap, at Γ, is weak: its Kane energy 2|p|²/m is 0.02 eV, as a mean over polarisations. The first transition at that point whose mean Kane energy is 1 eV or more lies 0.84 eV higher.", "The polarisations' onsets lie close together: their spread, from where one reaches 1 per μm to where all do, is 0.05 eV.", "Up to 8 eV, the mean ε₂, smoothed by 0.1 eV, has a peak of 28 at 2.4 eV.", "Light of 589 nm lies above the direct gap, so the index there is the real part of a complex one, which we haven't tested and which can change fast with the wavelength. The mean index doesn't rise from 656 nm to 486, where it is 5.73 and 4.42, so it has no Abbe number.", "Sunlight (AM1.5G) offers 52.1 mA/cm² above the band gap of 0.91 eV, of which a film 500 nm thick on a mirror, with no reflection at its front, absorbs 42.4 by direct transitions. With only the radiative loss of a perfect absorber with that gap, a film's efficiency would be 24.0%. That is as uncertain as the absorption near the edge.", "The shift exceeds the gap that it corrects, so the strength of the absorption near the edge is uncertain. Where that absorption is strong, the index is uncertain too, even at long wavelengths. In a magnet one shift for all transitions is crude, and those within an ion's own shell, which colour many such crystals, are missing. Its magnetic order, with its orbitals, has less symmetry than the given structure, and so adds to any difference between polarisations. Domains, or warmth, would average that part out. If p, d or f levels of Au and Sb form a band edge, spin–orbit coupling mixes them, which can brighten a weak or forbidden transition, though not one that parity forbids. r²SCAN+rVV10 misplaces the f levels of Ce, so the transitions from or to them are unreliable.", "The order of its spins splits polarisations that the given structure makes alike, so the spread of the onsets is unsure, and the birefringence may owe something to that order.", "The remaining notes are on the crystal's structure and ground state.", "The magnetic order is undecided, since the states that were compared may fill their orbitals differently.", "The ground state's band edges weren't searched for again with spin–orbit coupling, so its gap with that may be too wide."]}, "run_times": {"this_property": ["HSE06 single point with band energies, with its SCF unconverged, 2 runs (20 atoms, 16 k-points, bands at 8 k-points, spin-polarised): 5.0 to 6.4 min each on 16 vCPUs (AMD EPYC).", "PBEsol+U single point, 2 runs (20 atoms, 4 k-points, spin-polarised): 53 s to 7.5 min each on 4 vCPUs (AMD EPYC).", "PBEsol+U search for the lowest filling of the orbitals (20 atoms, 4 k-points, spin-polarised, light settings): 2.1 min on 4 vCPUs (AMD EPYC).", "HSE06 single point with band energies (20 atoms, 16 k-points, bands at 8 k-points, spin-polarised): 53 min on 32 vCPUs (AMD EPYC).", "r²SCAN+rVV10 single point with independent-particle optics, with its SCF unconverged, 4 runs (20 atoms, 128 k-points, spin-polarised): from 19 min (1 k-point for the optics, 98 empty bands) to 38 min (165 empty bands) on 16 vCPUs (AMD EPYC), summing to 1.9 h.", "r²SCAN+rVV10 single point with independent-particle optics, 2 runs (20 atoms, 128 k-points, spin-polarised): 48 min (1 k-point for the optics, 98 empty bands) and 2.1 h (165 empty bands, k·p interpolation between the k-points) on 32 vCPUs (Intel Xeon).", "Together these used 156 vCPU-hours."]}}